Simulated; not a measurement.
{"formula": "BaGeTeO6", "space_group": "P312", "property": "point defect", "of": {"defect": "interstitial O"}, "method": {"name": "r²SCAN supercell at one k-point, searched from several starting structures in PBEsol, relaxed in VASP, given its energies by single points in our DFT code, corrected for its size, and set against HSE06's band edges", "program": "VASP 6.6.1 for the supercells' structures, with our DFT code for their energies, our DFT code for the band edges and the permittivity, and pydefect 0.10.1 for the correction", "known_error": "This sort of defect wasn't checked systematically, but donors' levels deeper than 0.1 eV were 0.4 eV from measured ones on average, and anion vacancies' 0.6 eV; formation energies were 0.5 eV off for Schottky and Frenkel pairs, nearly all in halides, and a like calculation of neutral oxygen vacancies was 0.8 eV off. All those tests but the oxygen vacancies' had VASP's energies for the supercells, and not our DFT code's. The cells weren't relaxed again in our DFT code, which would usually change the energies only slightly. A capture's relaxation and emission peak are more sensitive to that."}, "notes": ["Charges from +2 to −2 were calculated, in a supercell of 72 atoms whose images lie 10.2 Å apart. There, at one mean-value k-point, away from Γ, VASP relaxed 20 defect structures with PBEsol, and then, with r²SCAN, the best at each charge that the defect held. A relaxation stops, often at its first step in the second functional, once it is predicted to gain under 4 meV more in the first or 8 meV in the second, and that gain is counted. One that runs out of steps may have up to 50 meV left. The size correction (after Kumagai and Oba) uses a static permittivity of 7.8 to 10.6 by axis.", "The remaining notes are on the crystal's structure and ground state.", "The gap in r²SCAN is typically 20 to 30% too narrow, by our tests."], "caution": "Some of these results are doubtful; see the notes after them.", "values": {"host_band_gap_eV": 5.03, "stable_charges": [2, 1, 0, -1, -2], "transition_levels": [{"charges": "+2/+1", "above_valence_band_eV": 1.01, "below_conduction_band_eV": 4.02}, {"charges": "+1/0", "above_valence_band_eV": 1.87, "below_conduction_band_eV": 3.15}, {"charges": "0/-1", "above_valence_band_eV": 3.7, "below_conduction_band_eV": 1.33}, {"charges": "-1/-2", "above_valence_band_eV": 4.93, "below_conduction_band_eV": 0.1}], "formation_energy_with_fermi_level_at_valence_band_top_eV": {"+2": -0.16, "+1": 0.84, "0": 2.72, "-1": 6.42, "-2": 11.34}, "formation_energy_with_fermi_level_in_mid_gap_eV": 2.72, "growth_for_these_energies": {"favours_the_defect": "most", "chemical_potentials_from_elements_at_0_K_eV": {"O": -1.1}, "in_equilibrium_with": ["O₂ gas at 1000 K and 1 bar"]}, "opposite_growth": {"chemical_potentials_from_elements_at_0_K_eV": {"O": -1.53}, "in_equilibrium_with": ["solid BaGe₄O₉ from the Materials Project", "solid Ba₃Te₄O₁₁ from the Materials Project"], "adds_to_formation_energy_eV": 0.43}, "unpaired_electrons": {"+2": 2, "+1": 1, "0": 0, "-1": 1, "-2": 0}, "capture_of_a_carrier": {"charge_before": 1, "captures": "electron", "zero_phonon_line_eV": 3.15, "relaxation_energy_eV": 1.57, "mean_phonon_energy_meV": 68, "huang_rhys_factor": 22.9, "classical_barrier_to_nonradiative_capture_eV": 0.4, "emission_peak_if_radiative_eV": 1.59, "emission_width_at_300_K_eV": 0.83}}, "structure": {"cell": {"a": 5.11, "c": 5.848}, "sites": [["Ba", "1a", 0, 0, 0], ["Ge", "1d", "1/3", "2/3", 0.5], ["Te", "1f", "2/3", "1/3", 0.5], ["O", "6l", 0.0039, 0.3885, 0.6856]], "relaxed_in": "r²SCAN", "starting_structure": "a calculated one, made by putting other elements into a structure from the Materials Project or the Crystallography Open Database and relaxing it with the learned potential PET-OMat"}, "ground_state": {"method": "r²SCAN", "program": "our DFT code", "energy_above_hull_meV_per_atom": 0, "magnetic_order": "none"}, "notes_on_the_results": {"notes": ["Aligned by the mean electrostatic potential, HSE06's valence-band top lies 0.80 eV below r²SCAN's, and its conduction-band bottom 0.33 eV above r²SCAN's, whose gap is 3.89 eV with the supercell's settings. These values leave out spin–orbit coupling, which hardly changes the ground state's gap. Unless it is said below, a deep level stays put while those edges move, so its depth changes by that edge's shift.", "The formation energies and levels are from single points in our DFT code with r²SCAN, at the same k-point, on the structures that VASP relaxed: the perfect cell's and the defect's at charges of +2, +1, 0, −1 and −2. The elements' energies are our DFT code's too, as the chemical potentials are. The structures, the spins, the orbitals that decide which states count and the relaxation that follows a capture are VASP's. So are r²SCAN's own gap and band edges above, and the energy by which the perfect crystal traps a carrier, which therefore compares only roughly with the energies here.", "At a charge of −2, it has 3 Ba at 2.53 Å, 6 O at 2.66 to 2.74 Å and 1 Te at 2.96 Å. At a charge of −1, with one unpaired electron and 87% of the atoms' spin on one O, it has 6 O at 2.62 Å, 3 Ba at 2.71 Å and 2 Te at 3.11 Å. At a charge of 0, it has 1 O at 1.48 Å. At a charge of +1, with one unpaired electron and 92% of the atoms' spin on two O, it has 1 O at 1.34 Å. At a charge of +2, with two unpaired electrons and 86% of the atoms' spin on two O, it has 1 O at 1.25 Å.", "From its element at 0 K, whatever else that would form, it costs 1.10 eV less.", "At a charge of +1 the defect can capture an electron from the conduction-band bottom, which frees 3.15 eV. The atoms then move, by 4.5 amu^½ Å in mass-weighted distance, and give 1.57 eV to phonons, so the emission peaks at 1.59 eV. Of that relaxation, 0.39 eV is the correction for the cell's size, mostly for the ions' polarisation beyond it. The motion and its forces are only those within the cell. By the forces that set off that motion, the phonons' mean energy is 68 meV, and so the Huang–Rhys factor is 23. That makes the band 0.77 eV wide at half its height in the cold, and 0.83 eV at 300 K. The two states' parabolas cross 0.40 eV up, which is the classical barrier to capture without light. Any error in HSE06's gap passes into these energies. Stiff modes rule the phonons' mean energy, so the Huang–Rhys factor is a lower bound. The electron is taken from its band's edge, though by this method it first traps itself in this crystal, by 0.48 eV, which would lower the zero-phonon line by as much. In our tests in GaN, this method's emission peaks were 0.15 to 0.9 eV too low.", "That near the conduction-band bottom, and at so high a charge, (−1/−2) may not lie in the gap at all, given the error of the correction for the cell's size.", "O₂ is taken as no richer than at 1000 K and 1 bar, and all else is at 0 K. With the Fermi level less than 0.08 eV above the valence-band top its energy is below zero, so it would form until it had pushed the Fermi level back.", "The level (−1/−2) lies inside r²SCAN's own conduction band, and would leave the gap if it moved with that edge to HSE06's. By this method, the last hole at a charge of +2 is bound hardly more deeply, if at all, than one that traps itself in the perfect crystal, which gains 0.95 eV with its self-interaction avoided. So it may belong or pass to the host, and that charge may not be stable. By this method, the last electron at a charge of −2 is bound hardly more deeply, if at all, than one that traps itself in the perfect crystal, which gains 0.48 eV with its self-interaction avoided. So it may belong or pass to the host, and that charge may not be stable. Each charge's spin was chosen at a k-point that splits degenerate levels, and in PBEsol unless another came close there, so a higher one may be the true one. Only its likeliest places were calculated, so a lower one may have been missed. Only the nearest neighbours are listed, so longer bonds may be left out. HSE06 often makes so wide a gap too narrow, by a few tenths of an eV or, in the widest, by over 2 eV, so levels may lie further from one edge or both than is given, and one just inside the true gap may be missed. The edges' error also passes into the formation energies of charged states, and of those with a shallow or localised carrier.", "Another form of this crystal is 3 meV per atom lower, so this one may be unstable to a distortion that this supercell can't hold."]}, "run_times": {"this_property": ["Our DFT code, r²SCAN single point (9 atoms, 81 k-points): 8 s on 4 vCPUs (Intel Xeon).", "Our DFT code, HSE06 single point with band energies (9 atoms, 4×4×4 k-mesh, bands at 1 k-point): 23 s on 16 vCPUs (AMD EPYC).", "Our DFT code, r²SCAN single point with band energies (9 atoms, 180 k-points, bands at 4 k-points): 15 s on 4 vCPUs (AMD EPYC).", "Our DFT code, r²SCAN DFPT Γ-point phonons, permittivity and Born charges with their ground state (9 atoms, 81 k-points, further k-points of its own for the field's response): 20 s on 16 vCPUs (AMD EPYC).", "pydefect, finite-size charge corrections, 18 runs: 2 to 3 s each on 4 vCPUs, summing to 37 s.", "Our DFT code, r²SCAN single point, 6 runs (1 k-point): from 23 s (73 atoms) to 51 s (73 atoms, spin-polarised, charged cell) on 4 vCPUs (Intel Xeon), summing to 3.8 min.", "Its runs, timed or not, include those on the perfect crystal, and any on an element, but not those behind its hull of competing phases."]}}